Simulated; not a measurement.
{"formula": "Nb2V3As2", "space_group": "C2/m", "property": "Bader charges", "method": {"name": "r²SCAN, with Bader's analysis of the density", "program": "our DFT code", "known_error": "In our tests on over 100 crystals, our DFT code's and VASP's mean charges of an element differed by 0.01 e in the median, and by about 0.3 e at most, in perchlorates, where our DFT code's match a calculation with all the electrons."}, "notes": ["Sites are numbered by element in the order of the structure's list, and are given only where an element's atoms differ by 0.05 e or more.", "A Bader charge is not an oxidation state: in a salt it's usually smaller, and in an alloy it also counts how the atoms share the space.", "Our own script averages the atoms' charges, and gives any maximum of the density on a bond between two like atoms of a non-metal or metalloid to those atoms.", "Electrons between the atoms, as in an electride, count as an atom's unless the density has a maximum there."], "caution": "The crystal's structure or ground state is in some doubt; see the notes after the results.", "structure": {"cell": {"a": 9.66, "b": 3.409, "c": 6.908, "beta": 110.43}, "sites": [["Nb", "4i", 0.396, 0, 0.244], ["V", "2a", 0, 0, 0], ["V", "4i", 0.131, 0, 0.4408], ["As", "4i", 0.326, 0, 0.7959]], "relaxed_in": "r²SCAN", "starting_structure": "a calculated one from the Alexandria database"}, "values": {"mean_charges_e": {"Nb": 0.59, "V": 0.59, "As": -1.47}, "charges_of_unlike_sites_e": {"V1": 0.68, "V2": 0.55}, "mean_basin_volumes_Å3": {"Nb": 16.5, "V": 11.7, "As": 19.3}}, "ground_state": {"method": "r²SCAN", "program": "our DFT code", "energy_above_hull_meV_per_atom": 85, "magnetic_order": "ferromagnetic", "kind_of_order_is_decided_in_this_method": false}, "notes_on_the_results": {"notes": ["The remaining notes are on the crystal's structure and ground state.", "The magnetic order is undecided, since the lowest states are too close to rank with confidence. DFT often gives a metal weak moments that the real one lacks, so this one's may not be real."]}, "run_times": {"this_property": ["Our DFT code, r²SCAN single point with Bader charges (7 atoms, 900 k-points, spin-polarised): 49 s on 16 vCPUs (AMD EPYC)."]}}